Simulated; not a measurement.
{"formula": "CuAlTeSe", "space_group": "I2_12_12_1", "property": "surface energy and band edges", "of": {"face": "(1 1 0)", "terminations": ["CuAlTe2, with CuAlSe2 at 2.06 Å beneath it as cut", "CuAlSe2, with CuAlTe2 at 2.06 Å beneath it as cut"]}, "method": {"name": "r²SCAN on a slab, with HSE06 for the band edges that are marked so", "program": "dft", "known_error": "In our tests on ten faces, ionisation energies were on average 0.4 eV off in HSE06 and 0.8 in r²SCAN, and up to 1.1 and 1.7 too low (MgO), and seven faces' affinities 0.3 and 0.4 eV off on average, and up to 0.9 and 1.2; the surface energy is untested."}, "notes": ["The cut breaks 2.1 Al–Se (2.44 Å), 2.1 Al–Te (2.61 Å), 2.1 Cu–Se (2.46 Å) and 2.1 Cu–Te (2.56 Å) bonds per nm², for the two new faces together.", "The slab's two sides differ, so its energy and stress are their means, and any pair of numbers is in the order of the terminations.", "The slab is bare and stoichiometric. A learned potential (PET-OMat) chose its cut and starting positions, from which r²SCAN relaxed it, with its middle held. A reconstruction may have been missed.", "The remaining notes are on the crystal's structure and ground state.", "r²SCAN puts Cu's and Ag's filled d levels too high, so such a compound's gap is typically 0.6 to 1.1 eV too narrow, and can close.", "With spin–orbit coupling a gap in r²SCAN is usually too narrow, so it needn't be nearer the real one than the gap without."], "caution": "Some of these results are doubtful; see the notes after them.", "values": {"mean_surface_energy_J_per_m2": 0.39, "ionisation_energy_eV": [5.21, 5.18], "electron_affinity_eV": [4.0, 3.97], "ionisation_energy_hse06_eV": [5.73, 5.69], "electron_affinity_hse06_eV": [3.91, 3.86], "mean_tensile_surface_stress_averaged_over_directions_N_per_m": 0.4, "outer_atoms_move_out_from_slab_middle_A": [{"Te": {"least": 0.07, "greatest": 0.51}, "Cu": -0.66, "Al": -0.8}, {"Se": {"least": -0.09, "greatest": 0.25}, "Cu": -0.55, "Al": -0.7}]}, "structure": {"cell": {"a": 5.835, "b": 5.831, "c": 11.495}, "sites": [["Cu", "4c", 0, 0.25, 0.1362], ["Al", "4c", 0, 0.25, 0.6341], ["Te", "4b", 0.25, 0.0091, 0], ["Se", "4a", 0.7447, 0, 0.25]], "relaxed_in": "r²SCAN", "starting_structure": "a calculated one from the Open Quantum Materials Database", "slab": {"atoms": 40, "thickness_A": 20.6, "surface_cell": {"a": 7.07, "b": 7.07, "gamma": 108.7}}}, "ground_state": {"method": "r²SCAN", "program": "dft", "energy_above_hull_meV_per_atom": 26, "magnetic_order": "none"}, "notes_on_the_results": {"notes": ["Relaxing moves Al atoms by up to 1.0 Å, so the values are of a face that has rearranged, and may no longer end as it was cut.", "The values leave out spin–orbit coupling, which takes the crystal's gap from 1.21 to 1.11 eV, and can move both band edges."]}, "run_times": {"this_property": ["The learned potential PET-OMat, first guess at the structure, which DFT may not use (8 atoms): 7 s on 4 vCPUs (Intel Xeon).", "The learned potential PET-OMat, screening and relaxations of candidate slabs, 3 runs (at most 128 atoms): from 26 s (1 face) to 3.6 min (14 faces) on 16 vCPUs (AMD EPYC), summing to 5.1 min.", "r²SCAN single point, 8 runs (cell with vacuum): from 11 s (24 atoms, 12 k-points) to 25 s (32 atoms, 12 k-points) on 16 vCPUs (AMD EPYC), summing to 2.5 min.", "r²SCAN single point, 7 runs: from 13 s (8 atoms, 54 k-points) to 33 s (24 atoms, 9 k-points, cell with vacuum) on 4 vCPUs (AMD EPYC), summing to 2.6 min.", "r²SCAN relaxation in a fixed cell, 6 runs (9 k-points, cell with vacuum): from 22 s (24 atoms, 5 steps) to 46 s (40 atoms, 7 steps) on 16 vCPUs (AMD EPYC), summing to 3.1 min.", "r²SCAN single point with band energies, 3 runs (cell with vacuum): from 49 s to 67 s (both of those: 32 atoms, 12 k-points, bands at 29 k-points) on 16 vCPUs (AMD EPYC), summing to 3.0 min.", "r²SCAN single point with band energies, 2 runs (8 atoms, bands at 1 k-point): 9 s (75 k-points) and 10 s (32 k-points) on 4 vCPUs (AMD EPYC).", "HSE06 single point with band energies (8 atoms, 75 k-points, bands at 2 k-points): 31 s on 16 vCPUs (AMD EPYC).", "HSE06 single point, 3 runs (24 atoms, cell with vacuum): from 34 s (4 k-points) to 53 s (6 k-points) on 16 vCPUs (AMD EPYC), summing to 2.2 min.", "Together these used 4.6 vCPU-hours.", "These runs were for 3 cuts of its faces together."]}}